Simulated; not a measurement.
{"series": "Permittivity and gap: a (001) superlattice of rutile TiO₂ and another oxide, with 5 and 1 planes of cations in turn, stress-free", "what_changes": "that oxide", "about": "These values are gathered from the members' own records, and the series may have further members that aren't given here. A pair of members is compared in the methods that have both. The methods disagree on it if two put it in opposite orders, each by more than any stated margin, and it's otherwise too close to tell if one is within that margin. Signs are counted likewise. A percentage is null where the mean size is within the margin. Agreement between methods doesn't show that they're right.", "quantities": [{"quantity": "1000 over the static permittivity normal to the layers", "methods_and_checks": ["DFT in VASP at 0 K, in small ordered cells, from structures that the learned potential PET-MAD proposed. Each functional has its own relaxations. A ferroelectric cell's permittivity is that of one frozen domain. So a dopant or strain that makes it more polar can lower it here, and yet raise it at room temperature, by bringing the Curie point nearer. No such permittivity has a check against measurements. Of the checks against measurements that bear on such cells, r²SCAN+rVV10 passed 1 and missed 2, as the members' records say. None was of a superlattice. Undoped rutile TiO₂ is much too soft here. Its permittivity in r²SCAN+rVV10 is about 270 along a and 440 along c, against a measured 90 and 167 at room temperature, and 115 and 251 at 4 K (Samara and Peercy). So it probably turns polar too readily with strain or dopants. In PBEsol even the stress-free crystal distorts, by its vibration at (½, ½, ¼), which the real one doesn't."], "members": [{"member": "GeO₂", "r²SCAN+rVV10": 7.0, "LDA": 7.1}, {"member": "HfO₂", "note": "Its own record lists a doubt.", "r²SCAN+rVV10": 2.0, "LDA": 3.0}, {"member": "SiO₂", "r²SCAN+rVV10": 8.9, "LDA": 8.7}, {"member": "SnO₂", "note": "Its own record lists a doubt.", "r²SCAN+rVV10": 3.8, "LDA": 4.6}, {"member": "ZrO₂", "note": "Its own record lists a doubt.", "r²SCAN+rVV10": 1.7, "LDA": 2.7}], "agreement": {"margin": 0.3, "all methods": {"on_each_member's_sign": {"agree": 5, "disagree": 0}, "on_each_pair's_order": {"agree": 9, "disagree": 0, "too_close_to_tell": 1}}, "LDA against r²SCAN+rVV10": {"on_each_member's_sign": {"agree": 5, "disagree": 0}, "on_each_pair's_order": {"agree": 9, "disagree": 0, "too_close_to_tell": 1}, "mean_difference": 0.54, "mean_absolute_difference_as_percent_of_the_mean_size": 13.2, "mean_absolute_difference_in_changes_between_members_as_percent_of_their_mean_size": 17.0}}}, {"quantity": "1000 over the mean static permittivity", "methods_and_checks": ["DFT in VASP at 0 K, in small ordered cells, from structures that the learned potential PET-MAD proposed. Each functional has its own relaxations. A ferroelectric cell's permittivity is that of one frozen domain. So a dopant or strain that makes it more polar can lower it here, and yet raise it at room temperature, by bringing the Curie point nearer. No such permittivity has a check against measurements. Of the checks against measurements that bear on such cells, r²SCAN+rVV10 passed 1 and missed 2, as the members' records say. None was of a superlattice. Undoped rutile TiO₂ is much too soft here. Its permittivity in r²SCAN+rVV10 is about 270 along a and 440 along c, against a measured 90 and 167 at room temperature, and 115 and 251 at 4 K (Samara and Peercy). So it probably turns polar too readily with strain or dopants. In PBEsol even the stress-free crystal distorts, by its vibration at (½, ½, ¼), which the real one doesn't."], "members": [{"member": "GeO₂", "r²SCAN+rVV10": 7.1, "LDA": 7.6}, {"member": "HfO₂", "note": "Its own record lists a doubt.", "r²SCAN+rVV10": 2.4, "LDA": 3.1}, {"member": "SiO₂", "r²SCAN+rVV10": 10.8, "LDA": 10.9}, {"member": "SnO₂", "note": "Its own record lists a doubt.", "r²SCAN+rVV10": 5.3, "LDA": 4.4}, {"member": "ZrO₂", "note": "Its own record lists a doubt.", "r²SCAN+rVV10": 3.7, "LDA": 5.0}], "agreement": {"margin": 0.3, "all methods": {"on_each_member's_sign": {"agree": 5, "disagree": 0}, "on_each_pair's_order": {"agree": 8, "disagree": 1, "too_close_to_tell": 1}}, "LDA against r²SCAN+rVV10": {"on_each_member's_sign": {"agree": 5, "disagree": 0}, "on_each_pair's_order": {"agree": 9, "disagree": 1}, "mean_difference": 0.34, "mean_absolute_difference_as_percent_of_the_mean_size": 11.9, "mean_absolute_difference_in_changes_between_members_as_percent_of_their_mean_size": 24.8}}}, {"quantity": "the permittivity between fields of ±1 MV/cm normal to the layers", "methods_and_checks": ["DFT in VASP at 0 K, in small ordered cells, from structures that the learned potential PET-MAD proposed. Each functional has its own relaxations. Of the checks against measurements that bear on such cells, r²SCAN+rVV10 passed none and missed 1, as the members' records say. None was of a superlattice."], "members": [{"member": "GeO₂", "r²SCAN+rVV10": 131.0, "LDA": 129.0}, {"member": "HfO₂", "note": "Its own record lists a doubt.", "r²SCAN+rVV10": 251.0, "LDA": 235.0}, {"member": "SiO₂", "r²SCAN+rVV10": 108.0, "LDA": 110.0}, {"member": "SnO₂", "note": "Its own record lists a doubt.", "r²SCAN+rVV10": 183.0, "LDA": 168.0}, {"member": "ZrO₂", "note": "Its own record lists a doubt.", "r²SCAN+rVV10": 252.0, "LDA": 237.0}], "agreement": {"margin": 7.1, "all methods": {"on_each_member's_sign": {"agree": 5, "disagree": 0}, "on_each_pair's_order": {"agree": 9, "disagree": 0, "too_close_to_tell": 1}}, "LDA against r²SCAN+rVV10": {"on_each_member's_sign": {"agree": 5, "disagree": 0}, "on_each_pair's_order": {"agree": 9, "disagree": 0, "too_close_to_tell": 1}, "mean_difference": -9.2, "mean_absolute_difference_as_percent_of_the_mean_size": 5.4, "mean_absolute_difference_in_changes_between_members_as_percent_of_their_mean_size": 12.0}}}, {"quantity": "the gap, in eV", "methods_and_checks": ["DFT in VASP at 0 K, in small ordered cells, from structures that the learned potential PET-MAD proposed. Each functional has its own relaxations, but for the hybrids and any G₀W₀, which are on the r²SCAN+rVV10 structures. Of the checks against measurements that bear on such cells, HSE06 passed 1 and missed none, as the members' records say. None was of a superlattice."], "members": [{"member": "GeO₂", "r²SCAN+rVV10": 2.15, "LDA": 1.72, "HSE06": 3.38, "dielectric-dependent hybrid": 3.08}, {"member": "HfO₂", "note": "Its own record lists a doubt.", "r²SCAN+rVV10": 2.37, "LDA": 1.97, "HSE06": 3.58, "dielectric-dependent hybrid": 3.29}, {"member": "SiO₂", "r²SCAN+rVV10": 2.12, "LDA": 1.72, "HSE06": 3.34, "dielectric-dependent hybrid": 3.07}, {"member": "SnO₂", "note": "Its own record lists a doubt.", "r²SCAN+rVV10": 2.28, "LDA": 1.84, "HSE06": 3.52, "dielectric-dependent hybrid": 3.23}, {"member": "ZrO₂", "note": "Its own record lists a doubt.", "r²SCAN+rVV10": 2.4, "LDA": 1.98, "HSE06": 3.59, "dielectric-dependent hybrid": 3.3}], "agreement": {"margin": 0.02, "all methods": {"on_each_member's_sign": {"agree": 5, "disagree": 0}, "on_each_pair's_order": {"agree": 8, "disagree": 0, "too_close_to_tell": 2}}, "LDA against r²SCAN+rVV10": {"on_each_member's_sign": {"agree": 5, "disagree": 0}, "on_each_pair's_order": {"agree": 8, "disagree": 0, "too_close_to_tell": 2}, "mean_difference": -0.418, "mean_absolute_difference_as_percent_of_the_mean_size": 18.5, "mean_absolute_difference_in_changes_between_members_as_percent_of_their_mean_size": 14.1}, "HSE06 against r²SCAN+rVV10": {"on_each_member's_sign": {"agree": 5, "disagree": 0}, "on_each_pair's_order": {"agree": 9, "disagree": 0, "too_close_to_tell": 1}, "mean_difference": 1.22, "mean_absolute_difference_as_percent_of_the_mean_size": 53.8, "mean_absolute_difference_in_changes_between_members_as_percent_of_their_mean_size": 15.4}, "dielectric-dependent hybrid against r²SCAN+rVV10": {"on_each_member's_sign": {"agree": 5, "disagree": 0}, "on_each_pair's_order": {"agree": 8, "disagree": 0, "too_close_to_tell": 2}, "mean_difference": 0.93, "mean_absolute_difference_as_percent_of_the_mean_size": 41.1, "mean_absolute_difference_in_changes_between_members_as_percent_of_their_mean_size": 16.7}}}]}